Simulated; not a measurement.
{"series": "Crystals in P-62m with 3 Hf, 1+2 P and 3 X in the primitive cell: Hall coefficients", "what_changes": "the element X, and at times its site or the structure's type", "about": "These values are gathered from the members' own records, and the series may have further members that aren't given here. A pair of members is compared in the methods that have both. The methods disagree on it if two put it in opposite orders, each by more than any stated margin, and it's otherwise too close to tell if one is within that margin. Signs are counted likewise. A percentage is null where the mean size is within the margin. Agreement between methods doesn't show that they're right.", "quantities": [{"quantity": "the mean weak-field Hall coefficient at 295 K, for equal mean free paths, in 1e-10 m³/C", "methods_and_checks": ["Plane-wave PAW DFT, on perfect crystals at zero pressure, some of which may really be disordered, or stable only at another pressure or temperature. The main method is r²SCAN. Every method takes the main one's 0 K lattice. The transport is semiclassical, and the scattering isn't calculated: all states are assumed to have equal paths. The mean is a third of the Hall tensor's trace, and is negative for electrons. Our Hall coefficients missed their lab check, which was fixed beforehand for equal paths. In 15 nonmagnetic compounds at room temperature, two of them silicides and none an aluminide, the main method's differed from the measured ones by a median 59%, with one sign wrong, and 5 of 14 elements' signs were wrong too. For equal times the compounds' differed by 57%, with no sign wrong. With the phonons' own scattering they differed by 39%, with no sign wrong, in the 14 that gave a value. Most of the measurements are of films or were read off figures, and three doubtful ones were left out. Other studies of three of our worst misses, which we looked for only afterwards, differ from those used by up to tenfold and lie nearer to ours, so these figures may overstate our errors up to twofold."], "members": [{"member": "HfMoP (P-62m)", "note": "In HSE06 the program warned of a possible lower state, with a gap or unpaired spins, though true metals can get that warning too. None was searched for. The mean Hall coefficient's sign depends on the scattering: r²SCAN's for equal paths is the opposite of that for equal times, and so may be wrong. In r²SCAN its bands' parts of the mean Hall coefficient for equal paths nearly cancel, so unequal scattering could change even its sign. In r²SCAN its ρλ differs 2.4-fold between directions, so a polycrystal's Hall coefficient can lie far from this mean.", "r²SCAN": 2.0, "PBEsol": 4.09, "LAK": 1.0, "HSE06": 1.06, "r²SCAN with spin–orbit coupling": 3.03}, {"member": "HfRuP (P-62m)", "note": "In HSE06 the program warned of a possible lower state, with a gap or unpaired spins, though true metals can get that warning too. None was searched for. For a field along at least one axis, the Hall coefficient's sign depends on the scattering. In r²SCAN its ρλ differs 4.2-fold between directions, so a polycrystal's Hall coefficient can lie far from this mean.", "r²SCAN": 7.58, "PBEsol": 7.92, "LAK": 6.74, "HSE06": 4.63, "r²SCAN with spin–orbit coupling": 6.82}, {"member": "HfOsP (P-62m)", "note": "In HSE06 the program warned of a possible lower state, with a gap or unpaired spins, though true metals can get that warning too. None was searched for. For a field along at least one axis, the Hall coefficient's sign depends on the scattering. In r²SCAN its ρλ differs 3.8-fold between directions, so a polycrystal's Hall coefficient can lie far from this mean.", "r²SCAN": 5.99, "PBEsol": 5.46, "LAK": 6.05, "HSE06": 6.23, "r²SCAN with spin–orbit coupling": 2.95}], "agreement": {"margin": 0.05, "all methods": {"on_each_member's_sign": {"agree": 3, "disagree": 0}, "on_each_pair's_order": {"agree": 1, "disagree": 2}}, "PBEsol against r²SCAN": {"on_each_member's_sign": {"agree": 3, "disagree": 0}, "on_each_pair's_order": {"agree": 3, "disagree": 0}, "mean_difference": 0.633, "mean_absolute_difference_as_percent_of_the_mean_size": 19.0, "mean_absolute_difference_in_changes_between_members_as_percent_of_their_mean_size": 47.0}, "LAK against r²SCAN": {"on_each_member's_sign": {"agree": 3, "disagree": 0}, "on_each_pair's_order": {"agree": 3, "disagree": 0}, "mean_difference": -0.593, "mean_absolute_difference_as_percent_of_the_mean_size": 12.2, "mean_absolute_difference_in_changes_between_members_as_percent_of_their_mean_size": 19.0}, "HSE06 against r²SCAN": {"on_each_member's_sign": {"agree": 3, "disagree": 0}, "on_each_pair's_order": {"agree": 2, "disagree": 1}, "mean_difference": -1.22, "mean_absolute_difference_as_percent_of_the_mean_size": 26.5, "mean_absolute_difference_in_changes_between_members_as_percent_of_their_mean_size": 57.2}, "r²SCAN with spin–orbit coupling against r²SCAN": {"on_each_member's_sign": {"agree": 3, "disagree": 0}, "on_each_pair's_order": {"agree": 2, "disagree": 1}, "mean_difference": -0.923, "mean_absolute_difference_as_percent_of_the_mean_size": 31.0, "mean_absolute_difference_in_changes_between_members_as_percent_of_their_mean_size": 72.9}}}, {"quantity": "the mean weak-field Hall coefficient at 295 K, for equal relaxation times, in 1e-10 m³/C", "methods_and_checks": ["Plane-wave PAW DFT, on perfect crystals at zero pressure, some of which may really be disordered, or stable only at another pressure or temperature. The main method is r²SCAN. Every method takes the main one's 0 K lattice. The transport is semiclassical, and the scattering isn't calculated: all states are assumed to have equal times. The mean is a third of the Hall tensor's trace, and is negative for electrons. Our Hall coefficients missed their lab check, which was fixed beforehand for equal paths. In 15 nonmagnetic compounds at room temperature, two of them silicides and none an aluminide, the main method's differed from the measured ones by a median 59%, with one sign wrong, and 5 of 14 elements' signs were wrong too. For equal times the compounds' differed by 57%, with no sign wrong. With the phonons' own scattering they differed by 39%, with no sign wrong, in the 14 that gave a value. Most of the measurements are of films or were read off figures, and three doubtful ones were left out. Other studies of three of our worst misses, which we looked for only afterwards, differ from those used by up to tenfold and lie nearer to ours, so these figures may overstate our errors up to twofold."], "members": [{"member": "HfMoP (P-62m)", "note": "In HSE06 the program warned of a possible lower state, with a gap or unpaired spins, though true metals can get that warning too. None was searched for. The mean Hall coefficient's sign depends on the scattering: r²SCAN's for equal paths is the opposite of that for equal times, and so may be wrong. In r²SCAN its bands' parts of the mean Hall coefficient for equal paths nearly cancel, so unequal scattering could change even its sign. In r²SCAN its ρλ differs 2.4-fold between directions, so a polycrystal's Hall coefficient can lie far from this mean.", "r²SCAN": -2.22, "PBEsol": -1.33, "LAK": -2.15, "HSE06": -1.76, "r²SCAN with spin–orbit coupling": -0.944}, {"member": "HfRuP (P-62m)", "note": "In HSE06 the program warned of a possible lower state, with a gap or unpaired spins, though true metals can get that warning too. None was searched for. For a field along at least one axis, the Hall coefficient's sign depends on the scattering. In r²SCAN its ρλ differs 4.2-fold between directions, so a polycrystal's Hall coefficient can lie far from this mean.", "r²SCAN": 5.88, "PBEsol": 6.27, "LAK": 5.47, "HSE06": 6.16, "r²SCAN with spin–orbit coupling": 5.27}, {"member": "HfOsP (P-62m)", "note": "In HSE06 the program warned of a possible lower state, with a gap or unpaired spins, though true metals can get that warning too. None was searched for. For a field along at least one axis, the Hall coefficient's sign depends on the scattering. In r²SCAN its ρλ differs 3.8-fold between directions, so a polycrystal's Hall coefficient can lie far from this mean.", "r²SCAN": 4.76, "PBEsol": 4.69, "LAK": 4.8, "HSE06": 5.59, "r²SCAN with spin–orbit coupling": 3.93}], "agreement": {"margin": 0.05, "all methods": {"on_each_member's_sign": {"agree": 3, "disagree": 0}, "on_each_pair's_order": {"agree": 3, "disagree": 0}}, "PBEsol against r²SCAN": {"on_each_member's_sign": {"agree": 3, "disagree": 0}, "on_each_pair's_order": {"agree": 3, "disagree": 0}, "mean_difference": 0.403, "mean_absolute_difference_as_percent_of_the_mean_size": 10.5, "mean_absolute_difference_in_changes_between_members_as_percent_of_their_mean_size": 11.9}, "LAK against r²SCAN": {"on_each_member's_sign": {"agree": 3, "disagree": 0}, "on_each_pair's_order": {"agree": 3, "disagree": 0}, "mean_difference": -0.1, "mean_absolute_difference_as_percent_of_the_mean_size": 4.0, "mean_absolute_difference_in_changes_between_members_as_percent_of_their_mean_size": 5.9}, "HSE06 against r²SCAN": {"on_each_member's_sign": {"agree": 3, "disagree": 0}, "on_each_pair's_order": {"agree": 3, "disagree": 0}, "mean_difference": 0.523, "mean_absolute_difference_as_percent_of_the_mean_size": 12.2, "mean_absolute_difference_in_changes_between_members_as_percent_of_their_mean_size": 6.8}, "r²SCAN with spin–orbit coupling against r²SCAN": {"on_each_member's_sign": {"agree": 3, "disagree": 0}, "on_each_pair's_order": {"agree": 3, "disagree": 0}, "mean_difference": -0.0547, "mean_absolute_difference_as_percent_of_the_mean_size": 21.1, "mean_absolute_difference_in_changes_between_members_as_percent_of_their_mean_size": 26.0}}}, {"quantity": "the transverse magnetoresistance at 295 K, in 10 T and for a path of 10 nm, in %", "methods_and_checks": ["Plane-wave PAW DFT, on perfect crystals at zero pressure, some of which may really be disordered, or stable only at another pressure or temperature. The main method is r²SCAN. Every method takes the main one's 0 K lattice. The transport is semiclassical, and the scattering isn't calculated: all states are assumed to have equal paths. It's a mean over three axes at right angles, and has no lab check."], "members": [{"member": "HfMoP (P-62m)", "note": "In HSE06 the program warned of a possible lower state, with a gap or unpaired spins, though true metals can get that warning too. None was searched for.", "r²SCAN": 3.1, "PBEsol": 3.5, "LAK": 2.9, "HSE06": 2.7, "r²SCAN with spin–orbit coupling": 2.6}, {"member": "HfRuP (P-62m)", "note": "In HSE06 the program warned of a possible lower state, with a gap or unpaired spins, though true metals can get that warning too. None was searched for.", "r²SCAN": 2.5, "PBEsol": 2.7, "LAK": 2.4, "HSE06": 1.5, "r²SCAN with spin–orbit coupling": 2.5}, {"member": "HfOsP (P-62m)", "note": "In HSE06 the program warned of a possible lower state, with a gap or unpaired spins, though true metals can get that warning too. None was searched for.", "r²SCAN": 2.6, "PBEsol": 2.5, "LAK": 2.6, "HSE06": 2.4, "r²SCAN with spin–orbit coupling": 2.2}], "agreement": {"margin": 0.01, "all methods": {"on_each_member's_sign": {"agree": 3, "disagree": 0}, "on_each_pair's_order": {"agree": 2, "disagree": 1}}, "PBEsol against r²SCAN": {"on_each_member's_sign": {"agree": 3, "disagree": 0}, "on_each_pair's_order": {"agree": 2, "disagree": 1}, "mean_difference": 0.167, "mean_absolute_difference_as_percent_of_the_mean_size": 8.5, "mean_absolute_difference_in_changes_between_members_as_percent_of_their_mean_size": 83.3}, "LAK against r²SCAN": {"on_each_member's_sign": {"agree": 3, "disagree": 0}, "on_each_pair's_order": {"agree": 3, "disagree": 0}, "mean_difference": -0.1, "mean_absolute_difference_as_percent_of_the_mean_size": 3.7, "mean_absolute_difference_in_changes_between_members_as_percent_of_their_mean_size": 33.3}, "HSE06 against r²SCAN": {"on_each_member's_sign": {"agree": 3, "disagree": 0}, "on_each_pair's_order": {"agree": 3, "disagree": 0}, "mean_difference": -0.533, "mean_absolute_difference_as_percent_of_the_mean_size": 19.5, "mean_absolute_difference_in_changes_between_members_as_percent_of_their_mean_size": 133.3}, "r²SCAN with spin–orbit coupling against r²SCAN": {"on_each_member's_sign": {"agree": 3, "disagree": 0}, "on_each_pair's_order": {"agree": 2, "disagree": 1}, "mean_difference": -0.3, "mean_absolute_difference_as_percent_of_the_mean_size": 11.0, "mean_absolute_difference_in_changes_between_members_as_percent_of_their_mean_size": 83.3}}}]}